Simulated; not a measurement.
{"formula": "TlScSe2", "space_group": "R-3m", "property": "band gap under pressure", "method": {"name": "r²SCAN+rVV10, from cells of slightly less and more volume with the shape and atoms relaxed, at 0 K", "program": "dft", "known_error": "In our tests of r²SCAN on nine mostly stiff crystals without moments, the gap's dE/d ln V was on average 1.0 eV from the measured one and its dE/dP 7 meV per GPa, though a soft crystal's error per GPa can be many times that."}, "notes": ["The slopes leave out spin–orbit coupling, which can change them.", "The remaining notes are on the crystal's structure and ground state.", "Without spin–orbit coupling, a narrow gap in r²SCAN+rVV10 of a compound of Sb, Te, Hg or Tl can be too wide as well as too narrow.", "With spin–orbit coupling a gap in r²SCAN+rVV10 is usually too narrow, so it needn't be nearer the real one than the gap without."], "caution": "Some of these results are doubtful; see the notes after them.", "structure": {"cell": {"a": 3.931, "c": 22.995}, "sites": [["Tl", "3a", 0, 0, 0], ["Sc", "3b", 0, 0, 0.5], ["Se", "6c", 0, 0, 0.232]], "relaxed_in": "r²SCAN+rVV10", "starting_structure": "a calculated one from the Materials Project"}, "values": {"gap_slope_with_pressure_meV_per_GPa": null, "gap_slope_with_log_volume_eV": null, "least_direct_gap_slope_with_log_volume_eV": 2.39, "hydrostatic_bulk_modulus_GPa": 50.8}, "ground_state": {"method": "r²SCAN+rVV10", "program": "dft", "energy_above_hull_meV_per_atom": 0, "band_gap_eV": 0.8, "band_gap_with_spin_orbit_eV": 0.69, "magnetic_order": "none"}, "notes_on_the_results": {"notes": ["With 2% less and more volume (steps of 0.02 in ln V), and the shape and atoms relaxed, the pressure changes by +1.06 and −0.97 GPa, which is a bulk modulus of 50.8 GPa. Each 1% of volume changes a by 0.35% and c by 0.30%.", "The r²SCAN+rVV10 gap changes by −86 meV when squeezed and by +69 meV when stretched. Those make no single slope. The squeezed side alone gives a dE/d ln V of 4.31 eV and the stretched side 3.46, and neither counts as a result.", "The least direct gap changes by −49 meV when squeezed and by +46 meV when stretched, so its dE/d ln V is 2.39 eV and its dE/dP is −47.0 meV per GPa."]}, "run_times": {"this_property": ["r²SCAN+rVV10 relaxation in a fixed cell, 5 runs (4 atoms, 400 k-points): from 10 s (1 step) to 22 s (3 steps) on 4 vCPUs (AMD EPYC), summing to 71 s.", "r²SCAN+rVV10 single point with band energies, 3 runs (4 atoms, 256 k-points, bands at 46 k-points): 8 to 13 s each on 4 vCPUs (AMD EPYC), summing to 29 s.", "Together these used 6.7 vCPU-minutes."]}}